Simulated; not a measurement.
{"formula": "Tl2AuCl4", "space_group": "P4/mmm", "property": "Mössbauer parameters", "of": {"nucleus": "197Au"}, "method": {"name": "r²SCAN+rVV10", "program": "dft", "known_error": "Those of linear gold(I) were 11 to 38% too small, and those of square-planar gold(III) up to 1.9 mm/s off, most of all where the measured one is near zero. These runs use the DFT code's usual PAW data, as the ground state did."}, "notes": ["The hyperfine field rests on the calculated magnetic order, leaves out its orbital and dipolar parts, which can be as large, and isn't given as a value. It has hardly been tested at this nucleus, and may be several times off.", "Spin–orbit coupling is left out, which can move the gradients at and beside Tl and Au. In our tests it moved some heavy elements' by next to nothing, and Bi's in Bi₂Se₃ by over half.", "The gradients are those of the magnetic state, whose order, uneven filling of the orbitals or slight distortion can give a site a gradient or an asymmetry that the structure's symmetry forbids.", "The line was fitted to shifts from −1.47 to +2.45 mm/s, so one outside that range may be further off.", "The remaining notes are on the crystal's structure and ground state.", "Without a U, the gap in r²SCAN+rVV10 of a compound with moments on an open d shell can be several times too narrow.", "r²SCAN+rVV10 can choose the wrong magnetic order, or give one to a crystal that really has none."], "structure": {"cell": {"a": 7.233, "c": 4.031}, "sites": [["Tl", "2e", 0, 0.5, 0.5], ["Au", "1a", 0, 0, 0], ["Cl", "4j", 0.2379, 0.2379, 0]], "relaxed_in": "r²SCAN+rVV10", "starting_structure": "a calculated one from the Alexandria database"}, "values": {"sites": {"Au": {"isomer_shift_mm_per_s": null, "quadrupole_splitting_mm_per_s": 2.36, "Vzz_1e21_V_per_m2": 22.2, "asymmetry": 0, "Vzz_axis": "along c", "contact_hyperfine_field_T": null}}}, "ground_state": {"method": "r²SCAN+rVV10", "program": "dft", "energy_above_hull_meV_per_atom": 58, "magnetic_order": "antiferromagnetic"}, "notes_on_the_results": {"notes": ["The parameters are for atoms at rest. Velocities are for the γ ray of 77.3 keV. The splitting has the sign of eQVzz, for the ground level's tabulated quadrupole moment Q of +547 mb (Stone, IAEA, INDC(NDS)-0833, 2021).", "At Au the isomer shift comes out as −1.75 mm/s.", "At Au the calculation gives a contact hyperfine field of size 111.3 T.", "By Löwdin's projections in the DFT code, Au's d orbitals hold 9.47 electrons, and dxy + dx²−y² − (dxz + dyz)/2 − dz² is −0.35, with z along the axis of Vzz. These counts move charge from anions to cations, so they compare only between sites with like neighbours, and to about 0.03 electron. A positive imbalance makes Vzz more positive, but uneven p orbitals, which aren't counted, often outweigh it.", "The isomer shift is against a source in Pt, from the density at the nucleus by a straight line that is fitted to the measured shifts of 12 sites. It misses those by nearly a fifth of their range, so the shift isn't given as a value."]}, "run_times": {"this_property": ["r²SCAN+rVV10 single point with electric field gradients (14 atoms, 96 k-points, spin-polarised): 66 s on 4 vCPUs (Intel Xeon).", "r²SCAN+rVV10 single point (14 atoms, 96 k-points, spin-polarised): 9 s on 16 vCPUs (AMD EPYC).", "Together these used 6.8 vCPU-minutes."]}}